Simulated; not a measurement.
{"material": "amorphous In₄₈Zn₂₆Zr₂₆ oxide", "family": "amorphous oxide semiconductors", "design": {"base": "In", "second": "Zr", "second_percent": 26, "third": "Zn", "third_percent": 26, "fourth": null, "fourth_percent": 0}, "nominal_atomic_percent": {"In": 19.2, "O": 60.0, "Zn": 10.4, "Zr": 10.4}, "method": "One cell of this glass, which learned potentials quenched from the melt and DFT then relaxed. One cell's values scatter about the glass's. Springs kept the hot anions from pairing. So fast a quench leaves more disorder than a real glass has, and the composition may really crystallise or unmix. VASP then calculated the cells in r²SCAN+rVV10 at one k-point, without spin. A cell counts as relaxed if no force is over 0.15 eV/Å. A learned potential proposes how the ions follow a strain or a field, and directions in which it slides are pinned. That can leave one cell's modulus a fifth too high. The moduli are Voigt's averages, an upper bound. Neighbours are counted within 1.32 times the cation's usual distance to its three nearest anions, and their means are over the cations. The mean bond length averages each kind of bond's median. The formation energy is from the elements' crystals and molecules, whose runs had their own cutoff and k-meshes, with no correction. The electrons' responses are plain r²SCAN's. ε∞ is from our DFT code, by perturbation theory on a 3×3×3 mesh, with the cells as VASP had relaxed them. The ions' part of κ is VASP's, with Born charges from a finite field at one k-point. The spectrum is VASP's, of independent electrons on a 3×3×3 mesh, with the empty bands raised by HSE06's shift. Tauc's line is fitted where α is 30,000 to 200,000 per cm, and no gap is given where it ends well below the cells' lowest transitions. The index is at 633 nm, from our DFT code's ε∞, with that spectrum's dispersion.", "check_against_measurements": {"summary": "Against measurements on dense films and bulk glasses of oxides and oxynitrides, this method's mean error, and its root-mean-square error in a change, were: density 1% low and 5% (45 cases); Young's modulus 18% low and 21% (29 cases); index 1% high and 3% (34 cases); dielectric constant κ 3% low and 37% (76 cases); Tauc gap 13% low and 23% (31 cases, and 1 with no value). Over amorphous materials of all sorts, they were 1% high and 2% for 50 bond lengths, and 1% high and 13% for 53 coordination numbers. No formation energy or thermal conductivity was compared. Those cases had ε∞ from VASP's finite field at one k-point, so the index and κ with our DFT code's ε∞ haven't been compared with measurements.", "properties": {"density": {"bar": "met", "least_change_taken_as_resolved": "12%"}, "Young's modulus": {"bar": "missed, with an error in a change of 21% (23% among films), against a bar of 11% and 64% for predicting no change", "least_change_taken_as_resolved": "26%"}, "refractive index": {"bar": "missed, with an error in a change of 4.1% among films, against a bar of 3.5% and 19% for predicting no change", "least_change_taken_as_resolved": "7%"}, "dielectric constant κ": {"bar": "missed, with an error in a change of 37% (45% among films), against a bar of 15% and 90% for predicting no change", "least_change_taken_as_resolved": "57%"}, "mean bond length": {"bar": "missed, with an error in a change of 2.7% among films, against a bar of 2% and 22% for predicting no change", "least_change_taken_as_resolved": "4%"}, "mean coordination number": {"bar": "missed, with an error in a change of 13% (15% among films), against a bar of 10% and 69% for predicting no change", "least_change_taken_as_resolved": "17%"}}}, "atoms_in_the_cell": {"In": 20, "O": 63, "Zn": 11, "Zr": 11}, "density_g_per_cm3": 6.045, "youngs_modulus_gpa": 99.23, "mean_coordination": 5.452, "mean_bond_length_angstrom": 2.112, "formation_energy_ev_per_atom": -2.281, "static_dielectric_constant": 17.224, "refractive_index": 2.121, "bulk_modulus_gpa": 111.258, "shear_modulus_gpa": 36.715, "electronic_dielectric_constant": 4.317, "hse06_gap_between_levels_at_gamma_ev": 3.088, "failures": [], "structure_from_the_learned_potential": {"cubic_cell_side_angstrom": 11.171, "positions_angstrom": {"In": [[1.74, 11.087, 2.632], [6.79, 9.627, 1.926], [8.029, 0.717, 5.348], [0.254, 8.225, 2.942], [8.274, 3.86, 0.061], [8.263, 0.373, 10.526], [9.505, 0.08, 2.443], [0.88, 7.333, 7.574], [5.711, 1.932, 0.815], [9.199, 9.096, 7.881], [2.805, 6.295, 10.063], [3.849, 8.51, 1.645], [3.11, 1.694, 9.365], [7.896, 8.604, 4.905], [9.419, 8.444, 10.922], [1.735, 9.504, 10.633], [2.288, 3.238, 0.861], [9.002, 5.979, 8.137], [6.747, 4.348, 5.547], [3.491, 4.868, 7.207]], "O": [[4.993, 9.908, 2.882], [1.753, 9.017, 1.619], [5.119, 3.078, 5.675], [9.475, 4.692, 1.635], [7.14, 6.526, 9.107], [9.425, 7.401, 3.937], [0.515, 0.591, 6.096], [2.549, 6.421, 6.008], [3.995, 6.646, 0.509], [10.597, 6.112, 6.784], [9.628, 4.29, 9.529], [7.53, 2.674, 1.739], [4.582, 6.069, 8.897], [7.917, 6.999, 0.464], [1.667, 0.131, 9.275], [2.231, 8.161, 9.099], [1.351, 5.071, 0.113], [1.248, 2.672, 10.075], [7.997, 4.383, 7.217], [7.973, 7.642, 6.879], [3.628, 10.001, 0.016], [10.091, 7.488, 9.162], [6.14, 11.122, 5.824], [8.642, 9.934, 1.066], [9.022, 10.134, 5.997], [7.63, 2.341, 9.972], [9.719, 1.337, 0.729], [8.233, 9.721, 9.555], [6.376, 4.836, 0.618], [7.384, 1.631, 7.275], [6.891, 7.678, 3.13], [7.564, 4.997, 3.587], [9.975, 1.061, 9.056], [5.774, 8.402, 5.538], [4.469, 0.312, 8.493], [2.225, 3.836, 5.384], [3.994, 2.572, 11.036], [3.531, 7.432, 3.556], [2.714, 10.083, 4.092], [5.795, 8.461, 0.494], [4.657, 5.007, 3.789], [3.294, 9.536, 6.423], [1.831, 1.608, 3.981], [6.353, 0.069, 0.276], [2.496, 3.926, 2.759], [10.972, 10.117, 10.875], [11.059, 10.268, 3.342], [5.322, 8.784, 8.732], [10.445, 4.159, 4.313], [5.398, 5.809, 6.282], [10.41, 2.731, 6.841], [0.592, 8.201, 5.059], [7.681, 2.639, 4.689], [10.303, 7.354, 1.384], [1.495, 1.206, 1.08], [0.06, 9.381, 7.473], [1.721, 5.407, 8.498], [3.907, 0.929, 5.486], [3.912, 2.938, 7.922], [0.855, 6.171, 3.201], [4.871, 2.433, 2.648], [7.868, 10.522, 3.629], [9.973, 1.623, 3.872]], "Zn": [[5.86, 4.285, 2.456], [10.953, 9.938, 5.45], [5.341, 6.869, 4.274], [2.508, 8.253, 5.147], [0.113, 5.615, 1.446], [3.627, 9.615, 8.279], [5.364, 9.945, 10.309], [2.23, 11.158, 5.698], [10.639, 6.092, 4.899], [0.434, 4.379, 9.551], [0.208, 0.129, 7.935]], "Zr": [[0.332, 2.6, 5.152], [0.148, 0.982, 10.691], [8.891, 3.29, 3.235], [5.284, 1.497, 6.997], [4.715, 10.091, 4.881], [8.441, 6.52, 2.338], [2.618, 5.56, 4.005], [5.964, 7.285, 7.613], [8.86, 2.725, 8.101], [5.987, 6.596, 10.815], [3.658, 2.664, 4.224]]}}, "structure_relaxed_by_dft": {"cubic_cell_side_angstrom": 11.135, "positions_angstrom": {"In": [[1.786, 11.035, 2.627], [6.765, 9.636, 1.925], [8.028, 0.721, 5.316], [0.265, 8.191, 2.942], [8.208, 3.883, 0.037], [8.233, 0.394, 10.495], [9.512, 0.069, 2.443], [0.86, 7.32, 7.53], [5.634, 1.882, 0.849], [9.16, 9.083, 7.85], [2.802, 6.255, 9.975], [3.846, 8.495, 1.632], [3.102, 1.633, 9.382], [7.876, 8.578, 4.883], [9.42, 8.462, 10.883], [1.723, 9.491, 10.611], [2.277, 3.245, 0.864], [8.97, 5.969, 8.101], [6.74, 4.315, 5.513], [3.453, 4.788, 7.151]], "O": [[4.96, 9.915, 2.881], [1.753, 8.966, 1.613], [5.09, 3.082, 5.732], [9.445, 4.68, 1.6], [7.097, 6.459, 9.045], [9.393, 7.387, 3.901], [0.498, 0.588, 6.081], [2.561, 6.371, 5.951], [4.001, 6.668, 0.425], [10.552, 6.084, 6.75], [9.584, 4.291, 9.498], [7.399, 2.743, 1.729], [4.503, 5.998, 8.704], [7.9, 7.075, 0.441], [1.635, 0.13, 9.271], [2.204, 8.139, 9.082], [1.368, 5.074, 0.1], [1.236, 2.67, 10.059], [7.977, 4.361, 7.179], [7.949, 7.618, 6.852], [3.598, 10.051, 0.045], [10.068, 7.478, 9.128], [6.143, 11.104, 5.809], [8.62, 9.949, 1.053], [9.005, 10.104, 5.973], [7.6, 2.353, 9.916], [9.663, 1.429, 0.78], [8.192, 9.71, 9.515], [6.403, 4.949, 0.654], [7.384, 1.626, 7.248], [6.849, 7.645, 3.103], [7.589, 4.983, 3.572], [9.929, 1.06, 9.055], [5.77, 8.401, 5.531], [4.523, 0.255, 8.558], [2.214, 3.815, 5.384], [3.988, 2.611, 11.0], [3.558, 7.374, 3.51], [2.699, 10.013, 4.113], [5.76, 8.501, 0.504], [4.637, 4.884, 3.728], [3.297, 9.479, 6.424], [1.835, 1.565, 4.0], [6.341, 0.08, 0.279], [2.437, 3.862, 2.777], [10.931, 10.131, 10.901], [11.058, 10.232, 3.343], [5.281, 8.657, 8.783], [10.419, 4.136, 4.277], [5.427, 5.824, 6.131], [10.435, 2.743, 6.86], [0.585, 8.141, 5.071], [7.63, 2.621, 4.619], [10.273, 7.346, 1.374], [1.506, 1.205, 1.093], [0.065, 9.364, 7.465], [1.678, 5.391, 8.436], [3.893, 0.902, 5.527], [3.843, 2.858, 7.912], [0.857, 6.137, 3.18], [4.8, 2.263, 2.681], [7.856, 10.476, 3.614], [9.911, 1.599, 3.894]], "Zn": [[5.91, 4.214, 2.446], [10.929, 9.899, 5.434], [5.342, 6.813, 4.257], [2.512, 8.202, 5.127], [0.111, 5.601, 1.416], [3.599, 9.514, 8.282], [5.314, 9.994, 10.238], [2.216, 11.097, 5.721], [10.615, 6.071, 4.868], [0.419, 4.366, 9.5], [0.193, 0.154, 7.923]], "Zr": [[0.353, 2.593, 5.154], [0.123, 1.028, 10.699], [8.889, 3.279, 3.195], [5.282, 1.473, 7.02], [4.713, 10.062, 4.883], [8.404, 6.512, 2.304], [2.628, 5.525, 3.964], [5.924, 7.237, 7.545], [8.843, 2.729, 8.083], [5.998, 6.669, 10.764], [3.652, 2.626, 4.239]]}}, "run_times": ["r²SCAN response to a field in our DFT code, 4 runs (98 to 105 atoms): 29 to 35 s each on one H100."]}